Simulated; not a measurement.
{"formula": "CoTi(PO4)2", "space_group": "P1", "property": "effective masses", "method": {"name": "r²SCAN+U without spin–orbit coupling or phonons, as the bare bands' conductivity masses, averaged over each edge's carriers at 300 K", "program": "The DFT code and BoltzTraP2 26.3.1"}, "notes": ["A carrier's mass is the harmonic mean over directions.", "The distance to the next band is the least at one k-point, among the states within 0.1 eV of the edge.", "A density-of-states mass is that of one band with both spins which would hold as many carriers.", "The moments are held in their order, which a real crystal may have lost at 300 K. Another order, even of nearly the same energy, can halve or double a heavy mass.", "Values are capped at 50 mₑ. A heavier mass is only rough, and the interpolation's noise can make it far too light.", "These masses can depend strongly on the U, and with the same U two codes differed by a quarter in one of our tests. Real carriers in such a crystal may hop as small polarons, which are left out.", "Coordinates of k are in the reciprocal axes of the conventional cell.", "The remaining notes are on the crystal's structure and ground state.", "In our tests on oxides, the gap in r²SCAN with a U missed measured ones by 0.5 eV on average, and was about as often too wide as too narrow.", "r²SCAN+U can choose the wrong magnetic order, or give one to a crystal that really has none.", "With a U, an order of the d orbitals can distort a crystal far more than it really does."], "caution": "Some of these results are doubtful; see the notes after them.", "structure": {"cell": {"a": 8.444, "b": 8.447, "c": 8.456, "alpha": 60.84, "beta": 60.92, "gamma": 60.99}, "sites": [["Co", "1a", 0, 0, 0], ["Co", "1a", 0.1379, 0.1357, 0.1435], ["Co", "1a", 0.4976, 0.4983, 0.5022], ["Ti", "1a", 0.352, 0.3504, 0.3541], ["Ti", "1a", 0.6425, 0.6416, 0.6455], ["Ti", "1a", 0.8555, 0.8529, 0.8571], ["P", "1a", 0.0437, 0.7431, 0.457], ["P", "1a", 0.2446, 0.5403, 0.953], ["P", "1a", 0.4551, 0.0416, 0.7476], ["P", "1a", 0.542, 0.9498, 0.2463], ["P", "1a", 0.7444, 0.4529, 0.0467], ["P", "1a", 0.9494, 0.2437, 0.5439], ["O", "1a", 0.0431, 0.8989, 0.2655], ["O", "1a", 0.0847, 0.7391, 0.9443], ["O", "1a", 0.1153, 0.309, 0.4958], ["O", "1a", 0.1854, 0.3874, 0.9809], ["O", "1a", 0.2415, 0.5832, 0.4436], ["O", "1a", 0.2637, 0.0396, 0.9042], ["O", "1a", 0.31, 0.4926, 0.1185], ["O", "1a", 0.39, 0.9784, 0.1852], ["O", "1a", 0.4069, 0.571, 0.7559], ["O", "1a", 0.441, 0.2396, 0.5878], ["O", "1a", 0.4937, 0.1148, 0.3127], ["O", "1a", 0.5184, 0.8875, 0.6628], ["O", "1a", 0.5702, 0.7524, 0.4091], ["O", "1a", 0.5839, 0.439, 0.2436], ["O", "1a", 0.6178, 0.9963, 0.8138], ["O", "1a", 0.6614, 0.5164, 0.891], ["O", "1a", 0.7407, 0.9417, 0.0864], ["O", "1a", 0.752, 0.4052, 0.5746], ["O", "1a", 0.8113, 0.6148, 0.0023], ["O", "1a", 0.8891, 0.6585, 0.52], ["O", "1a", 0.8999, 0.2607, 0.0469], ["O", "1a", 0.9423, 0.0823, 0.7417], ["O", "1a", 0.9762, 0.1845, 0.3915], ["O", "1a", 0.9986, 0.8087, 0.6199]], "relaxed_in": "r²SCAN+U (U = 2.3 eV on Co and 1.4 eV on Ti)", "starting_structure": "a calculated one from the Materials Project"}, "values": {"electron_mass_mₑ": 26, "electron_masses_by_direction_mₑ": {"at 7° from [111]": 14, "at 15° from [1−10]": 41, "at 17° from [01−1]": 49}, "electron_density_of_states_mass_mₑ": 11, "effective_density_of_conduction_states_at_300_K_per_cm3": 9.1e+20, "conduction_bottom_at": "Γ", "distance_to_the_next_conduction_band_of_its_spin_eV": 0.1, "distance_to_the_conduction_bottom_of_the_other_spin_eV": 0.0, "hole_mass_mₑ": "over 50", "hole_masses_by_direction_mₑ": {"along b": "over 50", "at 11° from [1−11]": "over 50", "at 11° from [10−1]": "over 50"}, "hole_density_of_states_mass_mₑ": 13, "effective_density_of_valence_states_at_300_K_per_cm3": 1.2e+21, "valence_top_at": "zone-boundary point k = (0.5, 0.5, 0)", "distance_to_the_next_valence_band_of_its_spin_eV": 0.21, "distance_to_the_valence_top_of_the_other_spin_eV": 0.83}, "ground_state": {"method": "r²SCAN+U", "program": "dft", "energy_above_hull_meV_per_atom": 22, "magnetic_order": "ferrimagnetic", "kind_of_order_is_decided_in_this_method": false}, "notes_on_the_results": {"notes": ["Holes, whose edge lies at the zone-boundary point k = (0.5, 0.5, 0): 52 mₑ along b, 200 at 11° from [1−11] and 250 at 11° from [10−1], with a harmonic mean of 110. Their density-of-states mass, that of one band with both spins which would hold as many carriers as all their valleys do, is 13.1 mₑ. At the edge's own wavevector, the next band of its spin lies 0.24 eV lower. Among the states within 0.1 eV of the edge, that vertical distance falls to about 0.21 eV. The other spin's edge lies about 0.83 eV lower.", "The remaining notes are on the crystal's structure and ground state.", "The crystal's structure is within 0.1 Å of space group R3.", "The crystal's relaxation began in space group R3 with 36 atoms in the primitive cell, and didn't keep that symmetry.", "The magnetic order is undecided, since the lowest states are too close to rank with confidence."], "on_the_method": {"known_error": "We have no test on magnets or on bands as narrow as its electrons' and holes', whose masses depend strongly on the functional and the U, and whose real carriers often hop as small polarons."}}, "run_times": {"this_property": ["r²SCAN+U single point with band energies, 5 runs (36 atoms, 144 k-points, spin-polarised): from 2.2 min (bands at 1 k-point) to 5.9 min (bands at 320 k-points) on 16 vCPUs (Intel Xeon), summing to 20 min.", "BoltzTraP2, band interpolation and Boltzmann transport (36 atoms, 16 bands, 153 irreducible k-points): 5 s on 4 vCPUs (AMD EPYC).", "Together these used 5.5 vCPU-hours."]}}